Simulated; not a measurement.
{"formula": "BaTaO3", "space_group": "Pm-3m", "property": "plasma frequency and Fermi velocity", "method": {"name": "r²SCAN", "program": "The DFT code and BoltzTraP2 26.3.1", "known_error": "In our tests on 28 metals, its plasma frequencies missed the measured ones by 13% in the median and were mostly too high, most of all in the magnets Fe and FeSn, at 1.7 and 2.6 times the measured."}, "notes": ["BoltzTraP2 interpolated the bands from 140 irreducible k-points. The sums over the Fermi surface are at 300 K, without spin–orbit coupling. The plasma frequency is Drude's, unscreened. All electrons are taken to have one mean free path λ, which isn't calculated. Correlations that make electrons heavier are left out."], "values": {"plasma_frequency_eV": 4.89, "rms_fermi_velocity_1e5_m_per_s": 7.36, "resistivity_times_mean_free_path_1e-16_ohm_m2": 15.1}, "structure": {"cell": {"a": 4.092}, "sites": [["Ba", "1a", 0, 0, 0], ["Ta", "1b", 0.5, 0.5, 0.5], ["O", "3c", 0, 0.5, 0.5]], "relaxed_in": "r²SCAN", "starting_structure": "a calculated one from the Materials Project"}, "ground_state": {"method": "r²SCAN", "program": "dft", "energy_above_hull_meV_per_atom": 40, "magnetic_order": "none"}, "run_times": {"this_property": ["r²SCAN single point with band energies, 3 runs (5 atoms, 686 k-points): from 7 s (bands at 56 k-points) to 10 s (bands at 320 k-points) on 4 vCPUs (AMD EPYC), summing to 26 s.", "BoltzTraP2, band interpolation and Boltzmann transport, 2 runs (5 atoms, 3 bands): 7 s (56 irreducible k-points) and 8 s (140 irreducible k-points) on 4 vCPUs (AMD EPYC).", "Together these used 2.7 vCPU-minutes."]}}